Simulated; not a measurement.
{"formula": "InF3", "space_group": "R-3c", "property": "electronic permittivity and Born charges", "method": {"name": "HSE06 perturbation theory, with the ions held, on the structure from r²SCAN", "program": "dft", "known_error": "In our tests of HSE06 on 19 crystals without moments, the electronic permittivity was typically 2% from the measured one, and at worst 35% too low."}, "notes": ["The indices and the reflectance, at normal incidence, hold well below the gap and above the vibrations, and the polarisability is by Clausius and Mossotti's relation. A single permittivity is a mean over directions, and the single index and the reflectance follow from the mean electronic permittivity. The principal indices are listed lowest first, and the birefringence is their spread.", "Tensors have x along a and y in the plane of a and b, and a Born tensor is that of the atom at its site's listed position, with a row for each direction of the field.", "The structure's stability wasn't tested in HSE06.", "The remaining notes are on the crystal's structure and ground state.", "The gap of a halide in r²SCAN is typically 25 to 35% too narrow, by our tests."], "values": {"electronic_permittivity": 2.15, "refractive_index": 1.47, "principal_refractive_indices": [1.461, 1.461, 1.476], "birefringence": 0.015, "reflectance_below_the_gap": 0.036, "electronic_polarisability_Å3_per_formula_unit": 3.91, "electronic_permittivity_tensor": [[2.13, 0, 0], [0, 2.13, 0], [0, 0, 2.18]], "born_charges_e": [{"site": "In", "mean": 3.3, "tensor": [[3.24, -0.27, 0], [0.27, 3.24, 0], [0, 0, 3.41]]}, {"site": "F", "mean": -1.1, "tensor": [[-0.77, 0, 0], [0, -1.39, -0.54], [0, -0.53, -1.14]]}]}, "measured": ["Measured: refractive index 1.453 (at 589 nm, only one index listed).", "Measured: refractive index 1.453 (at 589 nm)."], "structure": {"cell": {"a": 5.296, "c": 14.602}, "sites": [["In", "6b", 0, 0, 0], ["F", "18e", 0.3671, 0, 0.25]], "relaxed_in": "r²SCAN", "starting_structure": "a measured one from the Crystallography Open Database"}, "ground_state": {"method": "r²SCAN", "program": "dft", "energy_above_hull_meV_per_atom": 0, "magnetic_order": "none"}, "run_times": {"this_property": ["HSE06 single point (8 atoms, 25 k-points): 7 s on 16 vCPUs (AMD EPYC).", "HSE06 DFPT permittivity and Born charges with their ground state (8 atoms, 25 k-points, 72-point k-mesh for the field's response in a reduced basis, 3×3×3 k-mesh for the exact exchange in that response): 7.9 min on 32 vCPUs (AMD EPYC).", "Together these used 4.2 vCPU-hours."]}}